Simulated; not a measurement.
{"formula": "YAuIn2", "space_group": "I4/mmm", "property": "electric field gradients and quadrupole couplings", "method": {"name": "r²SCAN", "program": "dft", "known_error": "These runs use's own PAW data, which differ from the ground state's."}, "notes": ["The gradients are for atoms at rest. Vzz is the tensor's principal value of largest size. A coupling is the size of eQVzz/h, for the isotope's tabulated quadrupole moment Q (Stone, IAEA, INDC(NDS)-0833, 2021). A site's number counts its element's sites in the structure's order.", "Spin–orbit coupling is left out, which can move the gradients at and beside Au and In. In our tests it moved some heavy elements' by next to nothing, and Bi's in Bi₂Se₃ by over half.", "At Y, In1 and In2, a coarser mesh of k-points may change the gradient by up to a quarter, or by 0.04 × 10²¹ V/m² where it is small."], "caution": "Some of these results are doubtful; see the notes after them.", "structure": {"cell": {"a": 4.711, "c": 16.577}, "sites": [["Y", "4e", 0, 0, 0.134], ["Au", "4d", 0, 0.5, 0.25], ["In", "4c", 0, 0.5, 0], ["In", "4e", 0, 0, 0.3556]], "relaxed_in": "r²SCAN", "starting_structure": "a calculated one from the Alexandria database"}, "values": {"sites": {"Y": {"Vzz_1e21_V_per_m2": 0.34, "asymmetry": 0.0}, "Au": {"Vzz_1e21_V_per_m2": -4.78, "asymmetry": 0.0, "Vzz_axis": "along c", "isotope": "197Au", "quadrupole_coupling_size_MHz": 63.2, "highest_NQR_line_MHz": 31.6}, "In1": {"Vzz_1e21_V_per_m2": 12.0, "asymmetry": 0.76, "isotope": "115In", "quadrupole_coupling_size_MHz": 223, "highest_NQR_line_MHz": 35.4}, "In2": {"Vzz_1e21_V_per_m2": 7.88, "asymmetry": 0.0, "isotope": "115In", "quadrupole_coupling_size_MHz": 147, "highest_NQR_line_MHz": 24.5}}}, "ground_state": {"method": "r²SCAN", "program": "dft", "energy_above_hull_meV_per_atom": 34, "magnetic_order": "none"}, "notes_on_the_results": {"notes": ["At Au, a coarser mesh of k-points changes the gradient by 7%.", "By Löwdin's projections in the DFT code, Au's d orbitals hold 9.64 electrons, and dxy + dx²−y² − (dxz + dyz)/2 − dz² is +0.02, with z along the axis of Vzz. These counts move charge from anions to cations, so they compare only between sites with like neighbours, and to about 0.03 electron. A positive imbalance makes Vzz more positive, but uneven p orbitals, which aren't counted, often outweigh it.", "The gradient at Au is less sure than the known error says. Those of linear gold(I) were 11 to 38% too small, and those of square-planar gold(III) up to 1.9 mm/s off, most of all where the measured one is near zero."]}, "run_times": {"this_property": ["r²SCAN single point with electric field gradients (8 atoms, 2,352 k-points): 65 s on 4 vCPUs (Intel Xeon).", "r²SCAN single point with electric field gradients on a coarser k-mesh as a check (8 atoms, 1,125 k-points): 50 s on 4 vCPUs (Intel Xeon).", "r²SCAN single point (8 atoms, 512 k-points): 27 s on 4 vCPUs (AMD EPYC).", "Together these used 9.5 vCPU-minutes."]}}